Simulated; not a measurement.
{"formula": "Pu2Au3Al4Si2", "space_group": "Cmmm", "property": "Mössbauer parameters", "of": {"nucleus": "197Au"}, "method": {"name": "r²SCAN", "program": "dft", "known_error": "Those of linear gold(I) were 11 to 38% too small, and those of square-planar gold(III) up to 1.9 mm/s off, most of all where the measured one is near zero. These runs use the DFT code's usual PAW data, as the ground state did."}, "notes": ["The hyperfine field rests on the calculated magnetic order, leaves out its orbital and dipolar parts, which can be as large, and isn't given as a value. It has hardly been tested at this nucleus, and may be several times off.", "Spin–orbit coupling is left out, which can move the gradients at and beside Pu and Au. In our tests it moved some heavy elements' by next to nothing, and Bi's in Bi₂Se₃ by over half.", "The gradients are those of the magnetic state, whose order, uneven filling of the orbitals or slight distortion can give a site a gradient or an asymmetry that the structure's symmetry forbids.", "The line was fitted to shifts from −1.47 to +2.45 mm/s, so one outside that range may be further off.", "The remaining notes are on the crystal's structure and ground state.", "A partly filled 5f shell has several states in r²SCAN, and a calculation can end in one that is up to 0.1 eV per atom above the lowest, with another gap and another ranking of the magnetic orders. In our tests, r²SCAN's volumes for metals with moments on plutonium ran from 6% too small to 10% too large.", "The ground state's moments on plutonium are the spins alone, without the orbital moments that spin–orbit coupling brings. The real moments on plutonium, and their order, may be quite different, and in many such metals they vanish.", "DFT can miss strong correlation in the 5f bands of plutonium, so the real states at the Fermi level may be quite different.", "r²SCAN can give a metal moments that are too large, or that the real one lacks, and can choose the wrong order."], "caution": "Some of these results are doubtful; see the notes after them.", "values": {"sites": {"Au1": {"isomer_shift_mm_per_s": null, "quadrupole_splitting_mm_per_s": 0.95, "Vzz_1e21_V_per_m2": 8.94, "asymmetry": 0.03, "Vzz_axis": "along b", "contact_hyperfine_field_T": null}, "Au2": {"isomer_shift_mm_per_s": null, "quadrupole_splitting_mm_per_s": -0.82, "Vzz_1e21_V_per_m2": -7.58, "asymmetry": 0.38, "Vzz_axis": "towards a neighbouring Si", "contact_hyperfine_field_T": null}}}, "structure": {"cell": {"a": 4.19, "b": 24.023, "c": 4.232}, "sites": [["Pu", "4i", 0, 0.1806, 0], ["Au", "2a", 0, 0, 0], ["Au", "4j", 0, 0.3761, 0.5], ["Al", "4i", 0, 0.4366, 0], ["Al", "4j", 0, 0.0624, 0.5], ["Si", "4j", 0, 0.2747, 0.5]], "relaxed_in": "r²SCAN", "starting_structure": "a guess, made by putting other elements into another crystal's structure, and relaxing or resizing it with learned potentials"}, "ground_state": {"method": "r²SCAN", "program": "dft", "energy_above_hull_meV_per_atom": 0, "magnetic_order": "antiferromagnetic"}, "notes_on_the_results": {"notes": ["The parameters are for atoms at rest. Velocities are for the γ ray of 77.3 keV. The splitting has the sign of eQVzz, for the ground level's tabulated quadrupole moment Q of +547 mb (Stone, IAEA, INDC(NDS)-0833, 2021). A site's number counts its element's sites in the structure's order.", "At Au1 the isomer shift comes out as +5.86 mm/s.", "At Au1, a coarser mesh of k-points changes the quadrupole splitting by 0.06 mm/s.", "At Au1 the calculation gives a contact hyperfine field of size 6.5 T.", "At Au2 the isomer shift comes out as +5.20 mm/s.", "At Au2 the calculation gives a contact hyperfine field of size 4.1 T.", "By Löwdin's projections in the DFT code, Au1's d orbitals hold 9.50 electrons, and dxy + dx²−y² − (dxz + dyz)/2 − dz² is −0.01, with z along the axis of Vzz; Au2's d orbitals hold 9.49 electrons, and dxy + dx²−y² − (dxz + dyz)/2 − dz² is +0.03, with z along the axis of Vzz. These counts move charge from anions to cations, so they compare only between sites with like neighbours, and to about 0.03 electron. A positive imbalance makes Vzz more positive, but uneven p orbitals, which aren't counted, often outweigh it.", "The isomer shift is against a source in Pt, from the density at the nucleus by a straight line that is fitted to the measured shifts of 12 sites. It misses those by nearly a fifth of their range, so the shift isn't given as a value.", "The remaining notes are on the crystal's structure and ground state.", "In its magnetic order, a distortion shifts atoms by up to 0.02 Å, which is averaged out in the structure that is given."]}, "run_times": {"this_property": ["r²SCAN single point with electric field gradients, with its SCF unconverged, 3 runs (22 atoms, 448 k-points, spin-polarised): 3.9 to 9.9 min each on 16 vCPUs (Intel Xeon), summing to 20 min.", "r²SCAN search for the lowest filling of the orbitals with electric field gradients (22 atoms, 448 k-points, spin-polarised): 23 min on 16 vCPUs (Intel Xeon).", "r²SCAN single point with electric field gradients on a coarser k-mesh as a check, with its SCF unconverged, 3 runs (22 atoms, 210 k-points, spin-polarised): 7.5 to 11 min each on 16 vCPUs (Intel Xeon), summing to 28 min.", "r²SCAN search for the lowest filling of the orbitals with electric field gradients on a coarser k-mesh as a check (22 atoms, 210 k-points, spin-polarised): 7.0 min on 16 vCPUs (Intel Xeon).", "r²SCAN single point (22 atoms, 210 k-points, spin-polarised): 1.7 min on 16 vCPUs (Intel Xeon).", "Together these used 21 vCPU-hours."]}}